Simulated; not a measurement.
{"formula": "La15In4Al", "space_group": "P4/mmm", "property": "electric field gradients and quadrupole couplings", "method": {"name": "r²SCAN", "program": "dft", "known_error": "In our tests on 74 crystals, none a known magnet or with a U, 83 quadrupole couplings lay typically 10% from the measured ones, but small ones can be far off, and in four salts with nearly degenerate d orbitals Fe's Mössbauer splittings were mostly 1.6 to 3 times too large."}, "notes": ["The gradients are for atoms at rest. Vzz is the tensor's principal value of largest size. A coupling is the size of eQVzz/h, for the isotope's tabulated quadrupole moment Q (Stone, IAEA, INDC(NDS)-0833, 2021). A site's number counts its element's sites in the structure's order.", "Spin–orbit coupling is left out, which can move the gradients at and beside In. In our tests it moved some heavy elements' by next to nothing, and Bi's in Bi₂Se₃ by over half.", "The gradients are those of the magnetic state, whose order, uneven filling of the orbitals or slight distortion can give a site a gradient or an asymmetry that the structure's symmetry forbids. Where it makes a site's atoms differ, the largest is given. An NQR line leaves out the hyperfine field of that order, which would split it."], "caution": "The crystal's structure or ground state is in some doubt; see the notes after the results.", "values": {"sites": {"La1": {"Vzz_1e21_V_per_m2": 14.7, "asymmetry": 0.0, "isotope": "139La", "quadrupole_coupling_size_MHz": 73.4, "highest_NQR_line_MHz": 15.7}, "La2": {"Vzz_1e21_V_per_m2": 14.9, "asymmetry": 0.02, "isotope": "139La", "quadrupole_coupling_size_MHz": 74.3, "highest_NQR_line_MHz": 15.9}, "La3": {"Vzz_1e21_V_per_m2": 15.2, "asymmetry": 0.0, "isotope": "139La", "quadrupole_coupling_size_MHz": 75.9, "highest_NQR_line_MHz": 16.3}, "La4": {"Vzz_1e21_V_per_m2": 15.7, "asymmetry": 0.0, "isotope": "139La", "quadrupole_coupling_size_MHz": 78.2, "highest_NQR_line_MHz": 16.8}, "La5": {"Vzz_1e21_V_per_m2": 16.0, "asymmetry": 0.05, "isotope": "139La", "quadrupole_coupling_size_MHz": 79.7, "highest_NQR_line_MHz": 17.1}, "La6": {"Vzz_1e21_V_per_m2": 15.0, "asymmetry": 0.04, "isotope": "139La", "quadrupole_coupling_size_MHz": 74.8, "highest_NQR_line_MHz": 16.0}, "In1": {"Vzz_1e21_V_per_m2": 0.49, "asymmetry": 0.0, "isotope": "115In", "quadrupole_coupling_size_MHz": 9.12, "highest_NQR_line_MHz": 1.52}, "In2": {"Vzz_1e21_V_per_m2": 0.35, "asymmetry": 0.0, "isotope": "115In", "quadrupole_coupling_size_MHz": 6.57, "highest_NQR_line_MHz": 1.1}, "Al": {"Vzz_1e21_V_per_m2": -0.31, "asymmetry": 0.0, "Vzz_axis": "along c", "isotope": "27Al", "quadrupole_coupling_size_MHz": 1.08, "highest_NQR_line_MHz": 0.325}}}, "structure": {"cell": {"a": 5.059, "c": 25.304}, "sites": [["La", "1a", 0, 0, 0], ["La", "2e", 0, 0.5, 0.5], ["La", "2g", 0, 0, 0.1973], ["La", "2g", 0, 0, 0.3994], ["La", "4i", 0, 0.5, 0.0967], ["La", "4i", 0, 0.5, 0.2987], ["In", "2h", 0.5, 0.5, 0.1983], ["In", "2h", 0.5, 0.5, 0.3993], ["Al", "1c", 0.5, 0.5, 0]], "relaxed_in": "r²SCAN", "starting_structure": "a calculated one from the Alexandria database"}, "ground_state": {"method": "r²SCAN", "program": "dft", "energy_above_hull_meV_per_atom": 13, "magnetic_order": "ferromagnetic", "kind_of_order_is_decided_in_this_method": false}, "notes_on_the_results": {"notes": ["By Löwdin's projections, Al's p orbital along the axis of Vzz holds 0.78 electrons, and the two across it 0.76 each on average. These counts move charge from anions to cations, so they compare only between sites with like neighbours, and to about 0.03 electron. In our tests an imbalance of under 0.2 electron followed the gradient poorly.", "At La1, La2, La3, La4, La5, La6, In1 and In2, a coarser mesh of k-points may change the gradient by up to a quarter, or by 0.04 × 10²¹ V/m² where it is small.", "The remaining notes are on the crystal's structure and ground state.", "The magnetic order is undecided, since the lowest states are too close to rank with confidence. DFT often gives a metal weak moments that the real one lacks, so this one's may not be real."]}, "run_times": {"this_property": ["r²SCAN single point with electric field gradients, 2 runs (20 atoms, spin-polarised): 85 s (324 k-points) and 89 s (144 k-points) on 16 vCPUs (AMD EPYC).", "r²SCAN single point (20 atoms, 507 k-points, spin-polarised): 3.7 min on 16 vCPUs (AMD EPYC).", "Together these used 1.8 vCPU-hours."]}}